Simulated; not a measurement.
{"formula": "BaI2", "space_group": "P-62m", "property": "Bader charges", "method": {"name": "r²SCAN+rVV10, with Bader's analysis of the density", "program": "our DFT code", "known_error": "In our tests on over 100 crystals, our DFT code's and VASP's mean charges of an element differed by 0.01 e in the median, and by about 0.3 e at most, in perchlorates, where our DFT code's match a calculation with all the electrons."}, "notes": ["A Bader charge is not an oxidation state: in a salt it's usually smaller, and in an alloy it also counts how the atoms share the space.", "Our own script averages the atoms' charges, and gives any maximum of the density on a bond between two like atoms of a non-metal or metalloid to those atoms.", "The values leave out spin–orbit coupling.", "The remaining notes are on the crystal's structure and ground state.", "The gap of a halide in r²SCAN+rVV10 is typically 25 to 35% too narrow, by our tests.", "With spin–orbit coupling a gap in r²SCAN+rVV10 is usually too narrow, so it needn't be nearer the real one than the gap without."], "values": {"mean_charges_e": {"Ba": 1.52, "I": -0.76}, "mean_basin_volumes_Å3": {"Ba": 28.7, "I": 47.8}}, "structure": {"cell": {"a": 9.151, "c": 5.142}, "sites": [["Ba", "1a", 0, 0, 0], ["Ba", "2d", "1/3", "2/3", 0.5], ["I", "3f", 0.4072, 0, 0], ["I", "3g", 0.7431, 0, 0.5]], "relaxed_in": "r²SCAN+rVV10", "starting_structure": "a calculated one from the Materials Project"}, "ground_state": {"method": "r²SCAN+rVV10", "program": "our DFT code", "energy_above_hull_meV_per_atom": 0, "magnetic_order": "none"}, "run_times": {"this_property": ["Our DFT code, r²SCAN+rVV10 single point with Bader charges (9 atoms, 128 k-points): 34 s on 4 vCPUs (AMD EPYC)."]}}